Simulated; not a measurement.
{"formula": "Ag2NiNpO6", "space_group": "R-3", "property": "plasma frequency and Fermi velocity", "method": {"name": "r²SCAN+U (U = 2.4 eV on Ni and 1 eV on Np)", "program": "The DFT code and BoltzTraP2 26.3.1", "known_error": "In our tests on 28 metals, its plasma frequencies missed the measured ones by 13% in the median and were mostly too high, most of all in the magnets Fe and FeSn, at 1.7 and 2.6 times the measured."}, "notes": ["BoltzTraP2 interpolated the bands from 2314 irreducible k-points. The sums over the Fermi surface are at 300 K, without spin–orbit coupling. The plasma frequency is Drude's, unscreened. All electrons are taken to have one mean free path λ, which isn't calculated. Correlations that make electrons heavier are left out.", "In reality an actinide's 5f bands are much changed by spin–orbit coupling and by correlation, which are left out, so these figures are only a rough guide wherever those bands reach the Fermi level.", "These figures depend on the U, and this method can leave a real Mott insulator metallic.", "These are the figures of the magnetic order that is given, and can change much with that order.", "The remaining notes are on the crystal's structure and ground state.", "The ground state's moments on neptunium are the spins alone, without the orbital moments that spin–orbit coupling brings. The real moments on neptunium, and their order, may be quite different, or they may vanish.", "r²SCAN+U can choose the wrong magnetic order, or give one to a crystal that really has none."], "caution": "The crystal's structure or ground state is in some doubt; see the notes after the results.", "values": {"plasma_frequency_eV": 0.88, "rms_fermi_velocity_1e5_m_per_s": 0.93, "resistivity_times_mean_free_path_1e-16_ohm_m2": 66.6, "lowest_plasma_frequency_eV": 0.7, "highest_plasma_frequency_eV": 0.95, "resistivity_times_mean_free_path_along_best_axis_1e-16_ohm_m2": 58.0, "resistivity_times_mean_free_path_along_worst_axis_1e-16_ohm_m2": 94.6, "spin_polarisation_of_current_percent": 100}, "structure": {"cell": {"a": 5.504, "c": 13.892}, "sites": [["Ag", "6c", 0, 0, 0.2509], ["Ni", "3a", 0, 0, 0], ["Np", "3b", 0, 0, 0.5], ["O", "18f", 0.0026, 0.4101, 0.2505]], "relaxed_in": "r²SCAN+U (U = 2.4 eV on Ni and 1 eV on Np)", "starting_structure": "a calculated one from the Alexandria database"}, "ground_state": {"method": "r²SCAN+U", "program": "dft", "energy_above_hull_meV_per_atom": 130, "magnetic_order": "ferromagnetic"}, "notes_on_the_results": {"notes": ["The plasma frequency is 0.95 eV in the ab plane and 0.70 along c, with a root mean square of 0.88.", "The resistivity times λ is 58.0 × 10⁻¹⁶ Ω m² in the ab plane and 94.6 along c, with a harmonic mean of 66.6.", "The mean plasma frequency is 0.88 eV for the majority spin and 0.01 eV for the minority spin, which add in squares. In these sums the two spins have 0.42 and 0.00 states per eV and atom. With one relaxation time, the current's spin polarisation is 100%, in favour of the majority spin.", "The remaining notes are on the crystal's structure and ground state.", "The crystal comes out as a metal with its U, which suits insulators: a U favours moments, and an order of charges or orbitals that would open a gap can be missed."]}, "run_times": {"this_property": ["r²SCAN+U single point with band energies, 11 runs (10 atoms, 1,024 k-points, spin-polarised): from 54 s (bands at 125 k-points) to 2.2 min (bands at 412 k-points) on 16 vCPUs (Intel Xeon), summing to 17 min.", "BoltzTraP2, band interpolation and Boltzmann transport, 4 runs (10 atoms, 8 bands): from 5 s (125 irreducible k-points) to 25 s (2,314 irreducible k-points) on 4 vCPUs (Intel Xeon), summing to 42 s.", "Together these used 4.7 vCPU-hours."]}}